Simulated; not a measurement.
{"formula": "NaLi2AcBi2", "space_group": "P-3m1", "property": "lattice thermal conductivity", "of": {"temperature_K": 600}, "method": {"name": "the phonons' Boltzmann equation with three-phonon, four-phonon and isotope scattering, and wave-like tunnelling between branches, on forces from r²SCAN+rVV10", "program": "The DFT code, phono3py 4.13 and FourPhonon 1.3, with our own scripts for the force constants", "known_error": "In our test of r²SCAN near 300 K on 7 crystals with such strongly damped phonons, it was typically a factor of 1.4 from the measured value, and mostly too low."}, "notes": ["The crystal is taken as perfectly ordered, and any mixing of its elements on one kind of site, as in a solid solution, would usually lower the conductivity, and greatly if their masses differ widely.", "The conductivity is a mean over directions, for the perfect lattice as it is at 0 K, whether or not that survives to this temperature.", "The force constants were fitted to the forces in 124 randomly displaced supercells, with Born charges found by perturbation theory with r²SCAN.", "The strongest bonds set the cubic forces' share, which says little of a loosely held atom.", "The carriers' medians are weighted by the heat that each mode carries, and that of the free path needn't be the product of the other two. These medians follow whichever modes still carry the heat, so more scattering can raise them.", "Branches are counted from the lowest at each wavevector.", "The phonons' mesh has 2,025 wavevectors, and a listed mode's share of the heat is that of all its equivalent wavevectors together. The modes nearest Γ also stand for the longer waves that the mesh misses, so their shares, and those of the lowest frequencies, depend on the mesh. The four-phonon rates are sampled at random, so the lifetime and share of a mode that is scattered mostly that way can be far off.", "Tunnelling between branches is in the conductivity, and is left out of the shares of the heat and of the medians.", "Ac is taken as one isotope, and the defects that radioactive decay leaves in a real crystal, which lower its conductivity, are left out.", "Wavevectors q are in the reciprocal axes of the conventional cell.", "The vibrations are calculated without spin–orbit coupling, which can shift them with such heavy atoms.", "The remaining notes are on the crystal's structure and ground state.", "Without spin–orbit coupling, the gap in r²SCAN+rVV10 of a compound of Pb, Bi or Po can be far wider than the real one, as it is in PbTe and Bi₂Te₃.", "With spin–orbit coupling a gap in r²SCAN+rVV10 is usually too narrow, so it needn't be nearer the real one than the gap without."], "caution": "Some of these results are doubtful; see the notes after them.", "values": {"conductivity_W_per_m_K": 1.9, "conductivity_by_axis_W_per_m_K": {"a": 2.1, "b": 2.1, "c": 1.5}, "isotopically_pure_conductivity_W_per_m_K": 1.9, "conductivity_in_100_nm_grains_W_per_m_K": 1.4, "conductivity_by_axis_within_one_100_nm_grain_W_per_m_K": {"a": 1.6, "b": 1.6, "c": 1.0}, "frequency_below_which_heat_is_carried_in_100_nm_grains_cm-1": {"50%": 39, "90%": 69}, "percent_of_heat_by_the_lowest_three_branches_in_100_nm_grains": 86, "lattice_thermal_diffusivity_mm2_per_s": 1.2, "isochoric_heat_capacity_MJ_per_m3_K": 1.51, "heat_carriers": {"median_free_path_nm": 31, "median_speed_km_per_s": 1.6, "median_lifetime_ps": 18, "percent_of_heat_capacity_that_carries_half_the_heat": 1.6}, "frequency_below_which_heat_is_carried_cm-1": {"50%": 36, "90%": 62}, "percent_of_heat_by_frequency_cm-1": {"0 to 20": 12, "20 to 30": 22, "30 to 40": 26, "40 to 50": 20, "50 to 60": 9, "60 to 70": 4, "70 to 80": 3, "over 80": 4}, "percent_of_heat_by_branch": {"1": 35, "2": 30, "3": 25, "4": 3, "5": 3, "6": 2, "7 to 18": 4}, "modes_that_carry_the_most_heat": [{"branch": 3, "at": "q = (1/15, 0, 0)", "equivalent_wavevectors": 6, "frequency_cm-1": 18, "speed_km_per_s": 3.4, "lifetime_ps": 27, "percent_of_heat": 2.3}, {"branch": 3, "at": "q = (0, 0, 1/9)", "equivalent_wavevectors": 2, "frequency_cm-1": 14, "speed_km_per_s": 3.0, "lifetime_ps": 100, "percent_of_heat": 2.3}, {"branch": 3, "at": "q = (1/15, 1/15, 1/9)", "equivalent_wavevectors": 12, "frequency_cm-1": 33, "speed_km_per_s": 2.9, "lifetime_ps": 18, "percent_of_heat": 1.7}, {"branch": 3, "at": "q = (1/15, 1/15, 0)", "equivalent_wavevectors": 6, "frequency_cm-1": 29, "speed_km_per_s": 3.0, "lifetime_ps": 34, "percent_of_heat": 1.7}, {"branch": 3, "at": "q = (1/15, 0, 1/9)", "equivalent_wavevectors": 6, "frequency_cm-1": 21, "speed_km_per_s": 2.9, "lifetime_ps": 27, "percent_of_heat": 1.5}, {"branch": 2, "at": "q = (0, 1/15, 1/9)", "equivalent_wavevectors": 6, "frequency_cm-1": 13, "speed_km_per_s": 1.9, "lifetime_ps": 60, "percent_of_heat": 1.3}, {"branch": 3, "at": "q = (0, 1/15, 1/9)", "equivalent_wavevectors": 6, "frequency_cm-1": 25, "speed_km_per_s": 3.3, "lifetime_ps": 19, "percent_of_heat": 1.3}, {"branch": 1, "at": "q = (1/15, 1/15, 2/9)", "equivalent_wavevectors": 12, "frequency_cm-1": 23, "speed_km_per_s": 1.8, "lifetime_ps": 42, "percent_of_heat": 1.3}], "heat_capacity_weighted_anharmonic_linewidth_percent_of_frequency": 4.3, "that_linewidth_without_four_phonon_scattering_percent": 1.8, "cubic_forces_at_classical_thermal_displacements_percent_of_harmonic": 29, "four_phonon_percent_of_heat_carrying_phonons_scattering": 23, "tunnelling_percent_of_conductivity": 4}, "structure": {"cell": {"a": 4.863, "c": 7.909}, "sites": [["Na", "1a", 0, 0, 0], ["Li", "2d", "1/3", "2/3", 0.1479], ["Ac", "1b", 0, 0, 0.5], ["Bi", "2d", "1/3", "2/3", 0.7576]], "relaxed_in": "r²SCAN+rVV10", "starting_structure": "a calculated one from the Alexandria database"}, "ground_state": {"method": "r²SCAN+rVV10", "program": "dft", "energy_above_hull_meV_per_atom": 0, "magnetic_order": "none"}, "notes_on_the_results": {"notes": ["The conductivity would be 36% higher without four-phonon scattering, and 1% higher in the relaxation-time approximation.", "Our own correction for the longest sound waves, which phono3py's mesh samples poorly, gives 6% of the conductivity.", "The grains' walls are taken to scatter every phonon. The conductivity in grains includes 0.08 W/(m K) of tunnelling, which was calculated again with the walls' scattering added to the modes' widths. The values by axis within one grain include tunnelling.", "Tunnelling isn't calculated again for the mean values without four-phonon scattering and with one isotope of each element, but is held at 0.08 W/(m K).", "By the fitted force constants, the lowest optical mode at Γ is 65 cm⁻¹, moving the atoms mostly perpendicular to c, with 99% of its kinetic energy on Bi; and the lowest mode of the waves that double the cell, at A, is 33 cm⁻¹, moving the atoms mostly perpendicular to c, with 51% of its kinetic energy on Ac and 48% on Bi. Under 40 cm⁻¹ the fit can be off by tens of cm⁻¹, and can hide a weak instability. A mode can be low because its atoms are heavy, so these shares needn't show which atom is held most loosely.", "At 600 K its phonons are strongly damped. Heat then also shifts their frequencies, which is left out, and can change the value by a third or more.", "A separate calculation of its harmonic spectrum, by frozen waves, found no imaginary mode at its own wavevectors."]}, "run_times": {"this_property": ["Drawing of randomly displaced supercells: 1 s on 4 vCPUs (Intel Xeon).", "r²SCAN+rVV10 single point, 68 runs: from 13 s (18 atoms, 3×3×3 k-mesh) to 2.2 min (30 atoms, 8 k-points) on 16 vCPUs, summing to 51 min.", "r²SCAN+rVV10 single point, 60 runs: from 30 s (18 atoms, 2×2×2 k-mesh) to 55 s (24 atoms, 2×2×2 k-mesh) on 4 vCPUs (AMD EPYC), summing to 41 min.", "r²SCAN DFPT permittivity and Born charges with their ground state (6 atoms, 196 k-points, 1,568-point non-uniform k-mesh for the field's response in a reduced basis): 4.2 min on 16 vCPUs (Intel Xeon).", "phono3py and FourPhonon, phonon Boltzmann transport with three-phonon scattering and randomly sampled four-phonon processes, after a fit of force constants to given forces (6 atoms, 2,025 three-phonon q-points): 5.8 min on 16 vCPUs (AMD EPYC).", "Together these used 19 vCPU-hours."]}}